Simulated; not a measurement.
{"formula": "LiB5O7(OH)2", "space_group": "P2_1/c", "property": "effective masses", "method": {"name": "r²SCAN without spin–orbit coupling or phonons, as the bare bands' conductivity masses, averaged over each edge's carriers at 300 K", "program": "The DFT code and BoltzTraP2 26.3.1", "known_error": "We have no test on bands as narrow as its holes', whose masses depend strongly on the functional, and whose real carriers often hop as small polarons, while in our tests the electrons' masses of 12 semiconductors were 8% off HSE06's."}, "notes": ["A carrier's mass is the harmonic mean over directions.", "The distance to the next band is the least at one k-point, among the states within 0.1 eV of the edge.", "Values are capped at 50 mₑ. A heavier mass is only rough, and the interpolation's noise can make it far too light.", "Coordinates of k are in the reciprocal axes of the conventional cell.", "The remaining notes are on the crystal's structure and ground state.", "The gap in r²SCAN is typically 20 to 30% too narrow, by our tests."], "structure": {"cell": {"a": 5.507, "b": 9.065, "c": 13.578, "beta": 91.92}, "sites": [["Li", "4e", 0.0255, 0.0913, 0.1977], ["H", "4e", 0.1598, 0.7403, 0.9225], ["H", "4e", 0.3802, -0.003, 0.0819], ["B", "4e", 0.0153, 0.1674, 0.3991], ["B", "4e", 0.2204, 0.1394, 0.9905], ["B", "4e", 0.265, 0.0379, 0.657], ["B", "4e", 0.3157, 0.1761, 0.8144], ["B", "4e", 0.4015, 0.7011, 0.8192], ["O", "4e", 0.0397, 0.2443, 0.9822], ["O", "4e", 0.149, 0.1948, 0.3192], ["O", "4e", 0.1479, 0.5565, 0.0935], ["O", "4e", 0.1948, 0.0616, 0.7511], ["O", "4e", 0.2003, 0.7328, 0.3553], ["O", "4e", 0.2419, 0.0665, 0.0791], ["O", "4e", 0.3622, 0.1109, 0.9133], ["O", "4e", 0.459, 0.112, 0.6194], ["O", "4e", 0.4565, 0.7237, 0.7242]], "relaxed_in": "r²SCAN", "starting_structure": "a measured one from the Crystallography Open Database"}, "values": {"electron_mass_mₑ": 0.63, "electron_masses_by_direction_mₑ": {"at 2° from [10−1]": 0.69, "across that direction": 0.6}, "electron_density_of_states_mass_mₑ": 0.62, "effective_density_of_conduction_states_at_300_K_per_cm3": 1.2e+19, "conduction_bottom_at": "Γ", "distance_to_the_next_conduction_band_eV": 0.55, "hole_mass_mₑ": 15, "hole_masses_by_direction_mₑ": {"along b": 7.7, "at 2° from the normal to the bc plane": 20, "at 2° from c": "over 50"}, "hole_density_of_states_mass_mₑ": 17, "effective_density_of_valence_states_at_300_K_per_cm3": 1.8e+21, "valence_top_at": "near k = (0.19, 0, −0.26)", "distance_to_the_next_valence_band_eV": 0.0}, "ground_state": {"method": "r²SCAN", "program": "dft", "energy_above_hull_meV_per_atom": 0, "magnetic_order": "none"}, "notes_on_the_results": {"notes": ["Holes, whose edge lies at a point near k = (0.19, 0, −0.26): 7.72 mₑ along b, 19.7 at 2° from the normal to the bc plane and 67 at 2° from c, with a harmonic mean of 15.4. Their density-of-states mass, with all bands and valleys, is 17.1 mₑ. At the edge's own wavevector, the next band lies 0.03 eV lower. Among the states within 0.1 eV of the edge, that vertical distance falls to zero."]}, "run_times": {"this_property": ["r²SCAN single point with band energies, 7 runs (68 atoms, 16 k-points): from 8 s (bands at 1 k-point) to 83 s (bands at 320 k-points) on 16 vCPUs (AMD EPYC), summing to 5.1 min.", "BoltzTraP2, band interpolation and Boltzmann transport (68 atoms, 14 bands, 414 irreducible k-points): 10 s on 4 vCPUs (Intel Xeon).", "Together these used 82 vCPU-minutes."]}}